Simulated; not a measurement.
{"material": "amorphous SiO₂/largely crystalline HfO₂ with an oxide layer of 75% Ta and 25% Mo", "family": "dipole layers between amorphous silica and largely crystalline hafnia", "design": {"dopant": "Mo", "codopant": "Ta", "share": 75}, "added_cations_1e14_per_cm2": {"Mo": 1.81, "Ta": 5.44}, "method": "Learned potentials made this structure. NEP89 quenched the two films, and PET-MAD relaxed them, and then, with every mass set to 25 u, melted the middle of the stack at 5000 K, held it at 3200 K for 4.5 ps, cooled it to 1400 K in 9 ps and then to 100 K, and relaxed it. r²SCAN at 500 eV (PAW, Γ point, dipole correction) then relaxed it for up to 12 steps, towards 0.12 eV/Å. Atoms tagged 0 stayed where the potentials put them, and those tagged 2 moved as one body. The undoped stacks' and crystalline oxides' values were calculated beforehand in the DFT code, with the same PAW files. A threshold shift is the vacuum step of a blank, which is the same stack with a layer of HfO₂, less this stack's.", "check_against_measurements": "This method missed its check: for six elements, differences between mean shifts were 0.32 V off, where 0.25 was allowed and predicting no change gives 0.44. That supports a large change's direction, and not its size. The other quantities are unchecked. No measured shift was compared for Mo.", "limits": "There is no silicon channel, gate metal or fixed charge, and the layer was put at the interface by hand. The potentials have no explicit long-range electrostatics. PET-MAD's energies favour large dipoles more than r²SCAN's do, so it probably exaggerates differences between layers. The slab's free faces can set its gap. The melt's height is fixed by an assumed volume for each oxide, which the added thickness mostly repeats.", "note": "This is one small glass. Its step scatters from glass to glass by 0.6 to 1.2 V, depending on the layer, so only the mean of many is a prediction. A state's shares are as the DFT code divides it among the atoms, and another division would give other shares.", "zero_of_the_shifts": "The blank only adds HfO₂ to HfO₂, which should shift nothing, yet its vacuum step lies 0.26 ± 0.05 V from that of the stack with no layer, for an unknown cause. So the zero of these shifts is unsure by about that much, and those from the blank were mostly more negative than the measured ones.", "threshold_shift_of_all_cells_V": {"mean": -0.332, "standard_error": 0.071, "cells": 123, "mean_from_the_stack_with_no_layer": -0.061}, "r2SCAN": {"vacuum_step_hafnia_less_silica_eV": -0.786, "slab_gap_eV": 1.704, "highest_filled_state_shares": {"O": 0.95, "Si": 0.0, "Hf": 0.03, "Ta": 0.02, "Mo": 0.0}, "lowest_empty_state_shares": {"O": 0.37, "Si": 0.03, "Hf": 0.0, "Ta": 0.0, "Mo": 0.6}, "threshold_shift_V": -1.109, "largest_force_left_eV_per_angstrom": 0.094, "dopants": {"Mo": {"effective_coordination_number": 4.0, "oxygen_bond_angstrom": 1.786, "share_of_its_oxygens_on_Si": 0.67, "share_of_its_oxygens_on_Hf": 0.0}, "Ta": {"effective_coordination_number": 4.82, "oxygen_bond_angstrom": 1.928, "share_of_its_oxygens_on_Si": 0.08, "share_of_its_oxygens_on_Hf": 0.68}}, "Si_O_Si_bridges": 44, "oxygens_on_one_Si": 8, "O_O_bonds": 0}, "structure_from_the_learned_potentials": {"cell_angstrom": [10.5, 10.5, 30.0], "elements": "O O O O Si Si O Si Si Si Si O O Si O O O O Si O O O Si O O O Si Si O Si Si Si Si O O O O Si O O O Si O Si O O O O Si O O O O O O Si Si O Si O O O O O Si O O O O Si O O Hf O O O O O O O O O O O O O O Hf O Hf O Hf O O Hf O O O O O Hf Hf O Hf O O O O O Hf O Hf Hf Hf O Hf O Hf O Hf O O O O O O Hf Hf Hf O Hf O O O Hf Hf Hf O O O O Hf Hf O Ta O Mo O O O O Ta O O O O O O Ta O Ta Mo O O Ta O O O O O Ta O O", "tags": "11100110101111110100100100100100010101110111101110000011010011101010010111211112112221122211221212112121222222211222121212121112221211212112111211111111111111111111111111111", "positions_angstrom": [[1.153, 4.11, 10.9], [0.729, 6.042, 12.671], [0.546, 5.955, 20.974], [1.158, 9.436, 7.227], [10.282, 9.322, 8.033], [6.71, 5.184, 12.105], [9.638, 0.154, 11.866], [3.871, 9.848, 6.541], [1.38, 4.525, 12.447], [7.702, 5.45, 6.493], [4.04, 0.118, 9.404], [4.177, 6.53, 10.87], [0.99, 6.659, 10.173], [6.597, 9.646, 13.808], [1.587, 8.636, 11.828], [8.683, 2.371, 12.548], [6.388, 6.367, 6.293], [9.676, 7.94, 11.685], [8.786, 3.986, 8.886], [4.925, 8.612, 6.371], [10.227, 4.687, 8.867], [4.45, 1.598, 8.863], [5.206, 7.167, 7.054], [5.468, 8.562, 14.165], [5.641, 7.363, 8.619], [8.546, 9.056, 5.453], [3.983, 5.994, 12.416], [4.771, 2.083, 7.349], [7.656, 3.997, 5.758], [1.03, 5.122, 9.643], [1.164, 9.407, 5.615], [3.706, 4.853, 7.949], [9.131, 0.048, 5.856], [4.904, 4.87, 9.047], [3.899, 6.18, 7.014], [8.4, 3.606, 10.354], [9.299, 10.493, 7.486], [7.621, 2.64, 11.367], [3.45, 9.805, 13.175], [3.24, 8.36, 15.497], [9.624, 7.906, 7.573], [9.416, 9.374, 10.916], [3.363, 7.195, 13.251], [6.676, 10.337, 10.79], [5.404, 9.922, 9.922], [0.422, 7.996, 5.207], [2.98, 0.093, 10.626], [6.699, 5.943, 10.668], [5.377, 6.241, 9.781], [3.931, 3.467, 7.118], [6.352, 2.299, 7.217], [4.395, 0.877, 6.306], [0.125, 0.099, 5.15], [2.744, 9.601, 5.356], [7.98, 8.731, 13.732], [2.36, 10.051, 12.02], [9.46, 7.758, 5.937], [6.336, 10.239, 12.349], [7.792, 2.586, 6.564], [8.871, 6.288, 5.717], [7.078, 1.386, 10.545], [7.888, 9.354, 10.396], [6.488, 3.586, 12.0], [8.246, 1.367, 5.574], [3.861, 8.499, 14.04], [8.867, 2.793, 7.775], [0.668, 3.299, 13.272], [2.251, 5.004, 8.648], [7.91, 5.144, 8.098], [0.681, 7.305, 11.62], [3.472, 9.816, 8.129], [10.412, 9.446, 9.633], [9.83, 0.572, 17.293], [3.494, 4.236, 19.18], [1.595, 9.546, 24.848], [5.913, 5.972, 20.916], [1.213, 7.837, 19.527], [7.799, 10.18, 17.22], [0.4, 6.134, 17.902], [6.837, 6.048, 24.85], [3.416, 0.891, 19.214], [8.137, 5.62, 12.791], [1.909, 7.796, 23.031], [9.652, 9.551, 24.798], [9.649, 6.055, 24.805], [1.438, 0.753, 12.633], [5.911, 2.624, 20.655], [5.69, 0.798, 24.419], [4.439, 4.305, 22.838], [8.281, 6.051, 23.328], [0.619, 9.654, 21.042], [4.91, 7.796, 20.791], [4.439, 0.798, 22.832], [7.165, 4.3, 23.035], [7.442, 6.04, 19.361], [7.164, 0.799, 23.034], [3.325, 6.081, 21.089], [4.395, 6.058, 24.796], [3.725, 8.027, 19.202], [9.704, 6.892, 15.213], [5.693, 4.3, 24.422], [4.89, 0.876, 20.663], [7.163, 7.8, 23.037], [4.83, 4.306, 20.734], [1.912, 0.798, 23.03], [9.692, 0.799, 22.844], [9.651, 2.549, 24.799], [6.838, 9.55, 24.85], [1.91, 4.302, 23.025], [3.027, 9.547, 23.314], [4.396, 9.55, 24.787], [9.966, 0.818, 20.815], [2.156, 9.569, 19.663], [0.447, 0.798, 24.425], [9.691, 4.302, 22.845], [5.689, 7.799, 24.423], [4.381, 4.089, 15.932], [0.447, 4.298, 24.426], [2.971, 6.192, 17.568], [0.445, 7.796, 24.429], [3.404, 9.578, 21.225], [1.594, 6.044, 24.849], [8.566, 9.517, 21.172], [1.594, 2.551, 24.842], [0.712, 2.421, 20.965], [5.3, 9.323, 17.262], [7.552, 2.551, 18.713], [3.03, 6.049, 23.317], [8.279, 9.55, 23.326], [4.397, 2.55, 24.786], [9.913, 4.214, 20.76], [6.838, 2.549, 24.846], [1.055, 0.808, 16.144], [8.967, 2.337, 17.333], [8.282, 2.549, 23.325], [10.103, 7.78, 20.818], [3.028, 2.551, 23.312], [6.21, 0.706, 18.988], [8.56, 4.256, 19.29], [9.692, 7.796, 22.844], [8.574, 6.1, 21.138], [1.957, 5.946, 19.402], [7.401, 9.554, 19.435], [4.439, 7.798, 22.835], [9.654, 7.262, 17.293], [6.029, 4.53, 18.728], [10.3, 1.575, 13.022], [9.79, 1.009, 14.499], [8.665, 2.498, 21.213], [8.041, 6.324, 17.438], [0.982, 4.13, 19.337], [2.112, 2.589, 19.558], [8.956, 7.888, 19.142], [10.184, 9.057, 17.078], [6.688, 0.338, 14.854], [5.921, 9.634, 20.936], [6.397, 7.803, 19.323], [5.293, 6.633, 16.928], [4.517, 4.949, 17.421], [7.076, 6.523, 15.065], [2.641, 0.848, 17.042], [8.335, 6.953, 14.1], [0.904, 0.825, 18.941], [6.371, 2.319, 17.083], [6.124, 0.527, 16.689], [2.544, 9.5, 17.632], [2.387, 2.622, 17.653], [5.46, 5.678, 12.982], [4.211, 0.853, 16.073], [3.334, 2.592, 21.137], [3.992, 7.999, 17.227], [2.984, 4.728, 12.607], [8.802, 0.702, 19.213]]}, "structure_after_r2SCAN": {"cell_angstrom": [10.5, 10.5, 30.0], "elements": "O O O O Si Si O Si Si Si Si O O Si O O O O Si O O O Si O O O Si Si O Si Si Si Si O O O O Si O O O Si O Si O O O O Si O O O O O O Si Si O Si O O O O O Si O O O O Si O O Hf O O O O O O O O O O O O O O Hf O Hf O Hf O O Hf O O O O O Hf Hf O Hf O O O O O Hf O Hf Hf Hf O Hf O Hf O Hf O O O O O O Hf Hf Hf O Hf O O O Hf Hf Hf O O O O Hf Hf O Ta O Mo O O O O Ta O O O O O O Ta O Ta Mo O O Ta O O O O O Ta O O", "tags": "11100110101111110100100100100100010101110111101110000011010011101010010111211112112221122211221212112121222222211222121212121112221211212112111211111111111111111111111111111", "positions_angstrom": [[1.224, 4.172, 10.933], [0.802, 6.099, 12.694], [0.881, 6.33, 21.331], [1.158, 9.436, 7.227], [10.282, 9.322, 8.033], [6.802, 5.339, 12.211], [9.747, 0.231, 11.874], [3.871, 9.848, 6.541], [1.477, 4.596, 12.475], [7.702, 5.45, 6.493], [4.076, 0.109, 9.419], [4.224, 6.642, 10.967], [0.967, 6.688, 10.177], [6.671, 9.727, 14.013], [1.693, 8.63, 11.846], [8.833, 2.448, 12.584], [6.388, 6.367, 6.293], [9.743, 8.033, 11.734], [8.786, 3.986, 8.886], [4.925, 8.612, 6.371], [10.237, 4.667, 8.901], [4.45, 1.598, 8.863], [5.206, 7.167, 7.054], [5.535, 8.649, 14.359], [5.641, 7.363, 8.619], [8.546, 9.056, 5.453], [4.05, 6.114, 12.529], [4.771, 2.083, 7.349], [7.656, 3.997, 5.758], [1.04, 5.148, 9.657], [1.164, 9.407, 5.615], [3.706, 4.853, 7.949], [9.131, 0.048, 5.856], [4.863, 4.92, 9.1], [3.899, 6.18, 7.014], [8.377, 3.613, 10.343], [9.299, 10.493, 7.486], [7.688, 2.728, 11.486], [3.515, 9.812, 13.262], [3.35, 8.56, 15.728], [9.624, 7.906, 7.573], [9.466, 9.451, 10.952], [3.437, 7.241, 13.477], [6.692, 10.398, 10.944], [5.445, 9.981, 10.02], [0.422, 7.996, 5.207], [3.034, 0.074, 10.652], [6.714, 5.991, 10.717], [5.377, 6.284, 9.837], [3.931, 3.467, 7.118], [6.352, 2.299, 7.217], [4.395, 0.877, 6.306], [0.125, 0.099, 5.15], [2.744, 9.601, 5.356], [8.054, 8.808, 13.982], [2.458, 10.042, 12.068], [9.46, 7.758, 5.937], [6.413, 10.243, 12.516], [7.792, 2.586, 6.564], [8.871, 6.288, 5.717], [7.036, 1.468, 10.755], [7.918, 9.454, 10.494], [6.644, 3.73, 12.178], [8.246, 1.367, 5.574], [3.925, 8.576, 14.238], [8.867, 2.793, 7.775], [0.814, 3.348, 13.302], [2.251, 5.004, 8.648], [7.91, 5.144, 8.098], [0.718, 7.351, 11.634], [3.472, 9.816, 8.129], [10.416, 9.466, 9.628], [10.091, 0.886, 17.655], [3.787, 4.591, 19.545], [2.01, 9.909, 25.199], [6.262, 6.318, 21.248], [1.512, 8.202, 19.853], [8.042, 10.542, 17.536], [0.627, 6.515, 18.244], [7.252, 6.411, 25.202], [3.665, 1.264, 19.58], [8.196, 5.848, 12.913], [2.324, 8.159, 23.382], [10.068, 9.914, 25.149], [10.064, 6.418, 25.156], [1.557, 0.779, 12.636], [6.272, 2.963, 20.93], [6.105, 1.161, 24.77], [4.855, 4.668, 23.189], [8.697, 6.414, 23.68], [0.971, 10.024, 21.383], [5.221, 8.148, 21.105], [4.855, 1.161, 23.184], [7.58, 4.663, 23.386], [7.744, 6.381, 19.69], [7.579, 1.162, 23.386], [3.689, 6.46, 21.414], [4.811, 6.421, 25.147], [4.029, 8.412, 19.502], [9.815, 7.044, 15.461], [6.109, 4.663, 24.774], [5.214, 1.214, 20.989], [7.579, 8.163, 23.388], [5.186, 4.649, 21.07], [2.328, 1.161, 23.382], [10.107, 1.163, 23.196], [10.066, 2.912, 25.151], [7.254, 9.913, 25.202], [2.325, 4.665, 23.376], [3.443, 9.91, 23.666], [4.812, 9.914, 25.139], [10.286, 1.172, 21.149], [2.478, 9.925, 20.0], [0.862, 1.161, 24.777], [10.106, 4.665, 23.197], [6.104, 8.162, 24.774], [4.653, 4.385, 16.308], [0.863, 4.662, 24.777], [3.199, 6.539, 17.911], [0.86, 8.16, 24.78], [3.764, 9.935, 21.55], [2.009, 6.408, 25.2], [8.925, 9.864, 21.504], [2.009, 2.915, 25.193], [1.089, 2.736, 21.283], [5.515, 9.613, 17.457], [7.807, 2.863, 18.97], [3.445, 6.412, 23.668], [8.695, 9.913, 23.678], [4.812, 2.913, 25.138], [10.212, 4.59, 21.09], [7.253, 2.912, 25.198], [1.247, 1.213, 16.444], [9.265, 2.658, 17.644], [8.697, 2.912, 23.676], [10.414, 8.159, 21.134], [3.444, 2.914, 23.664], [6.426, 1.002, 19.274], [8.807, 4.568, 19.645], [10.107, 8.159, 23.196], [8.931, 6.46, 21.447], [2.25, 6.315, 19.779], [7.698, 9.897, 19.782], [4.854, 8.161, 23.186], [9.883, 7.584, 17.545], [6.298, 4.892, 19.025], [10.454, 1.631, 13.042], [10.038, 1.066, 14.546], [9.065, 2.862, 21.594], [8.256, 6.689, 17.749], [1.272, 4.504, 19.697], [2.461, 2.976, 19.919], [9.256, 8.275, 19.435], [10.374, 9.371, 17.238], [6.782, 0.424, 15.065], [6.273, 9.99, 21.291], [6.683, 8.155, 19.641], [5.493, 6.995, 17.196], [4.778, 5.313, 17.75], [7.183, 6.547, 15.324], [2.828, 1.236, 17.366], [8.425, 7.041, 14.367], [1.162, 1.121, 19.22], [6.675, 2.588, 17.322], [6.365, 0.795, 16.928], [2.795, 9.868, 17.925], [2.637, 3.002, 18.003], [5.54, 5.827, 13.071], [4.421, 1.238, 16.444], [3.718, 2.965, 21.486], [4.157, 8.336, 17.489], [3.077, 4.816, 12.65], [9.038, 1.077, 19.574]]}, "run_times": ["melt and quench of 2 cells with the learned potential PET-MAD, 64 runs (173 atoms): 2,261 to 5,002 s each on 4 vCPUs (AMD EPYC, Intel Xeon).", "r²SCAN relaxation, 128 runs (173 atoms): 143 to 1,154 s each on 16 vCPUs (AMD EPYC, Intel Xeon).", "HSE06 single point, 4 runs (173 atoms): 465 to 1,065 s each on 16 vCPUs (AMD EPYC, Intel Xeon)."]}